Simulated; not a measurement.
{"formula": "CaZn2Si2", "space_group": "P4/nmm", "property": "orbital make-up of the electronic states", "method": {"name": "r²SCAN, with Löwdin's projections of the states", "program": "our DFT code", "known_error": "In our tests on 61 crystals, our DFT code and VASP agreed within 0.05 eV on a centre and 1 point on a share nine times in ten, but another choice of orbitals often changes a share by 10 to 60% of itself, and typically moves a centre by 0.1 eV, or by 0.3 for an early metal's d and 0.7 for a metal's p."}, "notes": ["Our DFT code projects the states on free atoms' orbitals, made orthogonal by Löwdin's method, and our own script averages over energy, so counts and shares are approximate.", "A shell's centre is the mean energy of the middle 80% of its filled states, over all its element's atoms, and its marks are the means around their 10% and 90% points. Its count includes its share of the bonds, so a formally empty shell has one too.", "In our tests against measurement (in arXiv:1505.05245 and arXiv:2007.11150), r²SCAN put the d states of Zn and Cd 1.6 to 3.2 eV too high.", "Energies are from the Fermi level, and states are counted down to −17 eV. A shell may have gaps between its marks, so its centre is a mean and needn't be a level. Weight in a distant band can pull a mark far out, and the centre too.", "Densities of states are of both spins, and are converged to about 5%, except beside narrow peaks and in dips. Those at the Fermi level are averaged over about 0.1 eV, so beside a steep edge they take in its tail.", "The rest of the states lies in shells that aren't named, such as most elements' outer s, or in no orbital, as between the atoms. Most metals' empty p shells aren't projected on, so their neighbours' counts and shares take in part of that weight.", "The empty d shell of Ca is projected on for the shares, and not for the counts.", "The d shell of Ca is wide enough to take in part of the neighbours' states, so its weight at the Fermi level can be too high."], "structure": {"origin_choice": 2, "cell": {"a": 4.146, "c": 10.416}, "sites": [["Ca", "2c", 0.25, 0.25, 0.2493], ["Zn", "2a", 0.75, 0.25, 0], ["Zn", "2c", 0.25, 0.25, 0.6353], ["Si", "2b", 0.75, 0.25, 0.5], ["Si", "2c", 0.25, 0.25, 0.8633]], "relaxed_in": "r²SCAN", "starting_structure": "a calculated one from the Open Quantum Materials Database"}, "values": {"filled_shells": {"Zn 3d": {"electrons_per_atom": 9.9, "centre_eV": -8.13, "lower_mark_eV": -8.6, "upper_mark_eV": -7.6}, "Si 3p": {"electrons_per_atom": 3.8, "centre_eV": -3.44, "lower_mark_eV": -7.6, "upper_mark_eV": -1.0}}, "states_at_the_fermi_level_per_eV_per_atom": 0.16, "mean_states_per_eV_per_atom_in_ranges_from_the_fermi_level": {"−1.5 to 0 eV": 0.24, "−0.3 to 0 eV": 0.14, "0 to 0.3 eV": 0.16, "0 to 1.5 eV": 0.3}, "shares_at_the_fermi_level_percent": {"Si 3p": 61, "Ca 3d": 14, "Zn 3d": 3, "the rest": 23}, "states_at_the_fermi_level_per_eV_per_atom_of_its_element": {"Ca 3d": 0.12, "Zn 3d": 0.011, "Si 3p": 0.25}}, "ground_state": {"method": "r²SCAN", "program": "our DFT code", "energy_above_hull_meV_per_atom": 48, "magnetic_order": "none"}, "notes_on_the_results": {"notes": ["Within 1.5 eV of the Fermi level the density of states, per eV and atom and averaged over about 0.1 eV, is highest (0.58) at +1.35 eV. Within 1.5 eV of the Fermi level it is lowest (0.13) at −0.25 eV.", "The remaining notes are on the crystal's structure and ground state.", "Another structure of this formula, one from the Materials Project in space group I4/mmm, lies 38 meV per atom below the crystal."]}, "run_times": {"this_property": ["Our DFT code, r²SCAN single point with density of states, 2 runs (10 atoms, 324 k-points, 1,792-point k-mesh for the density of states): 7 to 24 s each on 16 vCPUs.", "Of these, the runs added for the analysis of the shells (methods run: r²SCAN) used 6.4 vCPU-minutes.", "Of these, the runs added for the analysis of the Fermi level (methods run: r²SCAN) used 1.9 vCPU-minutes.", "A calculation may also rest on runs that weren't added for it."]}}